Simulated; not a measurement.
{"formula": "ZnPaMo2O8", "space_group": "I-4", "property": "band gap", "method": {"name": "HSE06, without phonons or spin–orbit coupling", "program": "dft", "known_error": "In our one test on a magnet of a 4d or 5d metal HSE06's gap was about 2 eV wider than the measured one, and in 44 magnetic insulators of 3d metals it missed by 0.7 eV on average."}, "notes": ["The least direct gap is taken within one spin.", "Spin–orbit coupling, which is left out, may narrow this gap, as it does those of UO₃'s forms by 0.4 to 1.0 eV (Wei et al., 2025).", "Without it, HSE06's gaps for four of those are 0.3 to 1.3 eV wider than the measured ones.", "HSE06's band edges were sought on its k-mesh, at points where the ground state's bands lie at or near their edges, and where its own levels pointed to a narrower gap. So a place that symmetry doesn't fix is usually taken from those bands, and is only rough.", "An atomic sphere holds only a third to three quarters of a 4d or 5d ion's spin.", "Coordinates of k are in the reciprocal axes of the conventional cell.", "The remaining notes are on the crystal's structure and ground state.", "Few compounds of Pa have been made, so a missing competing phase is likelier than usual.", "The gap in r²SCAN+U may be too narrow, but a U on Mo or W can also open a gap in a crystal that is really a metal.", "r²SCAN+U can choose the wrong magnetic order, or give one to a crystal that really has none."], "caution": "Some of these results are doubtful; see the notes after them.", "structure": {"cell": {"a": 5.087, "c": 10.495}, "sites": [["Zn", "2a", 0, 0, 0], ["Pa", "2c", 0, 0.5, 0.25], ["Mo", "2b", 0, 0, 0.5], ["Mo", "2d", 0, 0.5, 0.75], ["O", "8g", 0.2082, 0.2427, 0.8474], ["O", "8g", 0.2128, 0.7641, 0.4072]], "relaxed_in": "r²SCAN+U (U = 2.7 eV on Mo)", "starting_structure": "a calculated one from the Alexandria database"}, "values": {"band_gap_eV": 1.38, "gap_type": "indirect", "valence_top_at": "Γ", "conduction_bottom_at": "near k = (0.56, 0.39, 0)", "least_direct_gap_eV": 1.63, "least_direct_gap_at": "near k = (0.53, 0.31, 0)", "band_gap_with_spin_orbit_eV": null, "sizes_of_the_largest_moments_within_atomic_spheres_μB": {"Mo": 1.04}}, "ground_state": {"method": "r²SCAN+U", "program": "dft", "energy_above_hull_meV_per_atom": 136, "band_gap_eV": 0.95, "band_gap_with_spin_orbit_eV": 0.95, "magnetic_order": "ferromagnetic"}, "notes_on_the_results": {"notes": ["Both edges belong to the majority spin.", "HSE06 can hold up moments and open a false gap in a compound of a 4d or 5d metal that is really a metal, as many ruthenates and molybdates are.", "HSE06 with spin–orbit coupling isn't set up here for magnets. The change that the coupling makes in r²SCAN+U would leave a gap of 1.37 eV, but what it does to this partly filled shell there needn't hold in HSE06."]}, "run_times": {"this_property": ["HSE06 single point with band energies, 2 runs (12 atoms, 4×4×4 k-mesh, bands at 5 k-points, spin-polarised): 63 s to 2.2 min each on 16 vCPUs.", "PBEsol+U single point, 2 runs (12 atoms, 16 k-points, spin-polarised): 7 to 9 s each on 4 vCPUs (Intel Xeon).", "PBEsol+U search for the lowest filling of the orbitals (12 atoms, 16 k-points, spin-polarised, light settings): 85 s on 4 vCPUs (Intel Xeon).", "Together these used 59 vCPU-minutes."]}}